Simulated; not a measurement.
{"formula": "Ag5Au2Ge", "space_group": "Pbam", "property": "relaxed structure and formation energy", "method": {"name": "r²SCAN", "program": "dft", "known_error": "On alloys and other crystals with few anions or none in our tests, it missed measured formation enthalpies by 0.05 eV per atom and volumes by 1.5% on average. Its competing phases and elements may have used any of our builds. Put on one zero, their energies agreed within 0.13 meV per atom in nine of ten, but about one magnetic run in fifty ended in another state."}, "notes": ["A learned potential took the relaxation's first steps, and DFT finished it. No distortion of lower symmetry was looked for, except any that an order of spins or orbitals brings, so the crystal may be unstable against one.", "The values with spin–orbit coupling rest on a further run, with no atom moved. All the others leave it out.", "The hull is built from a list of measured and predicted phases of these elements, in the same method. Most of those were relaxed by a learned potential and then loosely by DFT, which in a few left the potential's cell as it was.", "In our tests the cohesive energies of 22 transition metals missed by 0.4 eV per atom on average, and a compound carries its elements' errors in proportion.", "The states at the Fermi level are averaged over about 0.1 eV.", "A label such as Ag1 counts that element's sites, in the structure's order.", "The formation energy is relative to fcc Ag, fcc Au and diamond Ge.", "Our list of phases has no other structure of this formula, so none was compared."], "values": {"formation_energy_eV_per_atom": 0.024, "energy_above_hull_meV_per_atom": 78, "cohesive_energy_eV_per_atom": 3.11, "band_gap_eV": 0.0, "states_at_fermi_level_per_eV_per_atom": 0.31, "unenhanced_sommerfeld_coefficient_mJ_per_K2_per_mol_of_atoms": 0.73, "density_g_per_cm3": 12.02, "volume_Å3_per_atom": 17.37, "magnetic_order": "none", "formation_energy_with_spin_orbit_eV_per_atom": 0.025, "band_gap_with_spin_orbit_eV": 0.0, "states_at_fermi_level_with_spin_orbit_per_eV_per_atom": 0.32, "dimensions_of_bonding": 3, "is_polar": false, "nearest_neighbours_Å": {"Au–Ge": 2.82, "Ag–Ag": 2.86}, "neighbours": {"Ag1": "6 Ag (4 at 2.86 and 2 at 2.93 Å), 2 Ge at 2.91 Å and 4 Au at 2.94 Å [cuboctahedron]", "Ag2": "7 Ag at 2.86 to 2.93 Å, 1 Ge at 2.91 Å and 4 Au (2 at 2.92 and 2 at 2.94 Å) [cuboctahedron]", "Ag3": "6 Ag (4 at 2.86 and 2 at 2.90 Å), 4 Au (1 at 2.89 and 3 at 2.92 Å) and 2 Ge at 3.00 Å [cuboctahedron]", "Au": "2 Ge at 2.82 Å and 10 Ag (1 at 2.89, 5 at 2.92 and 4 at 2.94 Å) [cuboctahedron]", "Ge": "4 Au at 2.82 Å and 8 Ag (4 at 2.91 and 4 at 3.00 Å) [cuboctahedron]"}, "shortest_distances_of_other_pairs_Å": {"Au–Au": 3.87}, "lowest_mixture_of_other_formulas": [{"formula": "Ag3Au", "space_group": "Pm-3m", "share_of_atoms": 0.7, "formation_energy_eV_per_atom": -0.059, "structure_is_from": "the Materials Project"}, {"formula": "Ag4Au3", "space_group": "Immm", "share_of_atoms": 0.175, "formation_energy_eV_per_atom": -0.074, "structure_is_from": "Alexandria"}, {"formula": "Ge", "share_of_atoms": 0.125}], "energy_above_that_mixture_meV_per_atom": 78}, "structure": {"cell": {"a": 5.811, "b": 11.662, "c": 4.1}, "sites": [["Ag", "2a", 0, 0, 0], ["Ag", "4g", 0.0275, 0.2512, 0], ["Ag", "4h", 0.2261, 0.8708, 0.5], ["Au", "4h", 0.2286, 0.6206, 0.5], ["Ge", "2c", 0, 0.5, 0]], "relaxed_in": "r²SCAN", "before_relaxation": {"source": "a calculated one from the Alexandria database", "space_group": "Pbam", "cell": {"a": 5.775, "b": 11.674, "c": 4.261}, "sites": [["Ag", "2a", 0, 0, 0], ["Ag", "4g", 0.0351, 0.2525, 0], ["Ag", "4h", 0.2176, 0.8694, 0.5], ["Au", "4h", 0.2206, 0.619, 0.5], ["Ge", "2c", 0, 0.5, 0]]}}, "notes_on_the_results": {"notes": ["No lower state came from starting with parallel or opposed spins."]}, "run_times": {"relaxation_and_ground_state": ["The learned potential PET-MAD, first guess at the structure, which DFT may not use (16 atoms): 28 s on 4 vCPUs (AMD EPYC).", "r²SCAN single point, 4 runs (16 atoms): from 16 s (150 k-points, light settings) to 48 s (32 k-points, spin-polarised) on 4 vCPUs (Intel Xeon), summing to 2.1 min.", "r²SCAN single point, 9 runs: from 9 s to 35 s (both of those: 16 atoms, 150 k-points, spin-polarised, light settings) on 16 vCPUs, summing to 3.8 min.", "r²SCAN relaxation, 2 runs (16 atoms): 13 s (324 k-points, 4 steps) and 36 s (140 k-points, 9 steps) on 16 vCPUs.", "r²SCAN single point with band energies (16 atoms, 180 k-points, bands at 156 k-points): 35 s on 16 vCPUs (Intel Xeon).", "r²SCAN single point with density of states (16 atoms, 64 k-points, 512-point k-mesh for the density of states): 25 s on 16 vCPUs (Intel Xeon).", "r²SCAN+SOC single point with density of states (16 atoms, 64 k-points, 512-point k-mesh for the density of states): 69 s on 16 vCPUs (Intel Xeon).", "Together these used 2.0 vCPU-hours."]}}